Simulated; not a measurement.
{"series": "Ions by the loss of L from YCl3L (L neutral), in the gas", "what_changes": "the ligand L", "about": "These values are gathered from the members' own records, and the series may have further members that aren't given here. A pair of members is compared in the methods that have both. The methods disagree on it if two put it in opposite orders, each by more than any stated margin, and it's otherwise too close to tell if one is within that margin. Signs are counted likewise. A percentage is null where the mean size is within the margin. Agreement between methods doesn't show that they're right.", "quantities": [{"quantity": "the threshold at 0 K of dissociative ionisation, in eV", "methods_and_checks": ["A threshold is the least energy that an electron has to bring for the parts at rest, with no barrier or resonance calculated, and a negative one means that the step gives out energy. Single points in PySCF, in a triple-zeta basis with diffuse functions (quadruple zeta for CCSD(T)), on ωB97X-D3(BJ) structures, with a shared spin–orbit shift and, unless the value is vertical, zero-point energy. A member may never have been made. Each ion has the lowest form that any start reached. Other isomers weren't searched for, and may lie lower. The check that follows covers only the members that are marked as within it. On 16 measured thresholds of dissociative ionisation (of halomethanes, three hydrides and three carbonyls), ωB97M-V is off by a mean of 0.25 eV (2.1%), which passes the limit of 3% that was set beforehand, as do its trends."], "members": [{"member": "e⁻ + YCl3(C2H4) → YCl3⁺ + C2H4 + 2 e⁻ (L = C2H4, ethylene)", "ωB97M-V": 11.41, "PBE0-D3(BJ)": 11.2, "r²SCAN-D4": 11.13, "B2GP-PLYP-D3(BJ)": 11.47, "CCSD(T)": 11.53}, {"member": "e⁻ + YCl3(CO) → YCl3⁺ + CO + 2 e⁻ (L = CO, carbonyl)", "ωB97M-V": 11.19, "PBE0-D3(BJ)": 11.02, "r²SCAN-D4": 10.96, "B2GP-PLYP-D3(BJ)": 11.27, "CCSD(T)": 11.33}, {"member": "e⁻ + YCl3(PH3) → YCl3⁺ + PH3 + 2 e⁻ (L = PH3, phosphine)", "ωB97M-V": 11.41, "PBE0-D3(BJ)": 11.27, "r²SCAN-D4": 11.16, "B2GP-PLYP-D3(BJ)": 11.57, "CCSD(T)": 11.58}, {"member": "e⁻ + YCl3(PMe3) → YCl3⁺ + PMe3 + 2 e⁻ (L = PMe3, trimethylphosphine)", "ωB97M-V": 12.04, "PBE0-D3(BJ)": 11.95, "r²SCAN-D4": 11.81, "B2GP-PLYP-D3(BJ)": 12.22}, {"member": "e⁻ + YCl3(AsH3) → YCl3⁺ + AsH3 + 2 e⁻ (L = AsH3, arsine)", "ωB97M-V": 11.31, "PBE0-D3(BJ)": 11.16, "r²SCAN-D4": 11.03, "B2GP-PLYP-D3(BJ)": 11.48, "CCSD(T)": 11.45}, {"member": "e⁻ + YCl3(NH3) → YCl3⁺ + NH3 + 2 e⁻ (L = NH3, ammine)", "ωB97M-V": 12.07, "PBE0-D3(BJ)": 11.86, "r²SCAN-D4": 11.78, "B2GP-PLYP-D3(BJ)": 12.12, "CCSD(T)": 12.21}, {"member": "e⁻ + YCl3(NHMe2) → YCl3⁺ + HNMe2 + 2 e⁻ (L = NHMe2, dimethylamine)", "ωB97M-V": 12.29, "PBE0-D3(BJ)": 12.07, "r²SCAN-D4": 11.99, "B2GP-PLYP-D3(BJ)": 12.39, "CCSD(T)": 12.48}, {"member": "e⁻ + YCl3(NMe3) → YCl3⁺ + NMe3 + 2 e⁻ (L = NMe3, trimethylamine)", "ωB97M-V": 12.35, "PBE0-D3(BJ)": 12.12, "r²SCAN-D4": 12.02, "B2GP-PLYP-D3(BJ)": 12.48}, {"member": "e⁻ + YCl3(py) → YCl3⁺ + pyridine + 2 e⁻ (L = py, pyridine)", "ωB97M-V": 12.23, "PBE0-D3(BJ)": 12.02, "r²SCAN-D4": 11.94, "B2GP-PLYP-D3(BJ)": 12.35}, {"member": "e⁻ + YCl3(NCMe) → YCl3⁺ + MeCN + 2 e⁻ (L = NCMe, acetonitrile)", "ωB97M-V": 11.94, "PBE0-D3(BJ)": 11.74, "r²SCAN-D4": 11.67, "B2GP-PLYP-D3(BJ)": 12.02, "CCSD(T)": 12.09}, {"member": "e⁻ + YCl3(OH2) → YCl3⁺ + H2O + 2 e⁻ (L = OH2, aqua)", "ωB97M-V": 11.79, "PBE0-D3(BJ)": 11.55, "r²SCAN-D4": 11.49, "B2GP-PLYP-D3(BJ)": 11.81, "CCSD(T)": 11.92}, {"member": "e⁻ + YCl3(OMe2) → YCl3⁺ + Me2O + 2 e⁻ (L = OMe2, dimethyl ether)", "ωB97M-V": 12.03, "PBE0-D3(BJ)": 11.77, "r²SCAN-D4": 11.71, "B2GP-PLYP-D3(BJ)": 12.12, "CCSD(T)": 12.21}, {"member": "e⁻ + YCl3(thf) → YCl3⁺ + THF + 2 e⁻ (L = thf, tetrahydrofuran)", "ωB97M-V": 12.2, "PBE0-D3(BJ)": 11.95, "r²SCAN-D4": 11.88, "B2GP-PLYP-D3(BJ)": 12.31}, {"member": "e⁻ + YCl3(SMe2) → YCl3⁺ + Me2S + 2 e⁻ (L = SMe2, dimethyl sulfide)", "ωB97M-V": 11.86, "PBE0-D3(BJ)": 11.7, "r²SCAN-D4": 11.6, "B2GP-PLYP-D3(BJ)": 12.0, "CCSD(T)": 12.01}], "agreement": {"margin": 0.05, "all methods": {"on_each_member's_sign": {"agree": 14, "disagree": 0}, "on_each_pair's_order": {"agree": 80, "disagree": 0, "too_close_to_tell": 11}}, "PBE0-D3(BJ) against ωB97M-V": {"on_each_member's_sign": {"agree": 14, "disagree": 0}, "on_each_pair's_order": {"agree": 80, "disagree": 0, "too_close_to_tell": 11}, "mean_difference": -0.196, "mean_absolute_difference_as_percent_of_the_mean_size": 1.6, "mean_absolute_difference_in_changes_between_members_as_percent_of_their_mean_size": 12.3}, "r²SCAN-D4 against ωB97M-V": {"on_each_member's_sign": {"agree": 14, "disagree": 0}, "on_each_pair's_order": {"agree": 83, "disagree": 0, "too_close_to_tell": 8}, "mean_difference": -0.282, "mean_absolute_difference_as_percent_of_the_mean_size": 2.4, "mean_absolute_difference_in_changes_between_members_as_percent_of_their_mean_size": 8.3}, "B2GP-PLYP-D3(BJ) against ωB97M-V": {"on_each_member's_sign": {"agree": 14, "disagree": 0}, "on_each_pair's_order": {"agree": 83, "disagree": 0, "too_close_to_tell": 8}, "mean_difference": 0.106, "mean_absolute_difference_as_percent_of_the_mean_size": 0.9, "mean_absolute_difference_in_changes_between_members_as_percent_of_their_mean_size": 12.4}, "CCSD(T) against ωB97M-V": {"on_each_member's_sign": {"agree": 10, "disagree": 0}, "on_each_pair's_order": {"agree": 43, "disagree": 0, "too_close_to_tell": 2}, "mean_difference": 0.151, "mean_absolute_difference_as_percent_of_the_mean_size": 1.3, "mean_absolute_difference_in_changes_between_members_as_percent_of_their_mean_size": 5.9}}}, {"quantity": "the threshold at 0 K of dissociative attachment, with the electron on what remains, in eV", "methods_and_checks": ["A threshold is the least energy that an electron has to bring for the parts at rest, with no barrier or resonance calculated, and a negative one means that the step gives out energy. Single points in PySCF, in a triple-zeta basis with diffuse functions (quadruple zeta for CCSD(T)), on ωB97X-D3(BJ) structures, with a shared spin–orbit shift and, unless the value is vertical, zero-point energy. A member may never have been made. Each ion has the lowest form that any start reached. Other isomers weren't searched for, and may lie lower. Thresholds of attachment aren't checked against measurements."], "members": [{"member": "e⁻ + YCl3(C2H4) → YCl3⁻ + C2H4 (L = C2H4, ethylene)", "ωB97M-V": -0.64, "PBE0-D3(BJ)": -0.74, "r²SCAN-D4": -0.78, "B2GP-PLYP-D3(BJ)": -0.66, "CCSD(T)": -0.74}, {"member": "e⁻ + YCl3(CO) → YCl3⁻ + CO (L = CO, carbonyl)", "ωB97M-V": -0.87, "PBE0-D3(BJ)": -0.92, "r²SCAN-D4": -0.95, "B2GP-PLYP-D3(BJ)": -0.86, "CCSD(T)": -0.94}, {"member": "e⁻ + YCl3(PH3) → YCl3⁻ + PH3 (L = PH3, phosphine)", "ωB97M-V": -0.64, "PBE0-D3(BJ)": -0.67, "r²SCAN-D4": -0.75, "B2GP-PLYP-D3(BJ)": -0.56, "CCSD(T)": -0.7}, {"member": "e⁻ + YCl3(PMe3) → YCl3⁻ + PMe3 (L = PMe3, trimethylphosphine)", "ωB97M-V": -0.01, "PBE0-D3(BJ)": 0.01, "r²SCAN-D4": -0.1, "B2GP-PLYP-D3(BJ)": 0.1}, {"member": "e⁻ + YCl3(AsH3) → YCl3⁻ + AsH3 (L = AsH3, arsine)", "ωB97M-V": -0.74, "PBE0-D3(BJ)": -0.79, "r²SCAN-D4": -0.88, "B2GP-PLYP-D3(BJ)": -0.64, "CCSD(T)": -0.82}, {"member": "e⁻ + YCl3(NH3) → YCl3⁻ + NH3 (L = NH3, ammine)", "ωB97M-V": 0.02, "PBE0-D3(BJ)": -0.08, "r²SCAN-D4": -0.13, "B2GP-PLYP-D3(BJ)": -0.01, "CCSD(T)": -0.06}, {"member": "e⁻ + YCl3(NHMe2) → YCl3⁻ + HNMe2 (L = NHMe2, dimethylamine)", "ωB97M-V": 0.23, "PBE0-D3(BJ)": 0.13, "r²SCAN-D4": 0.08, "B2GP-PLYP-D3(BJ)": 0.26, "CCSD(T)": 0.21}, {"member": "e⁻ + YCl3(NMe3) → YCl3⁻ + NMe3 (L = NMe3, trimethylamine)", "ωB97M-V": 0.29, "PBE0-D3(BJ)": 0.18, "r²SCAN-D4": 0.11, "B2GP-PLYP-D3(BJ)": 0.35}, {"member": "e⁻ + YCl3(py) → YCl3⁻ + pyridine (L = py, pyridine)", "ωB97M-V": 0.18, "PBE0-D3(BJ)": 0.08, "r²SCAN-D4": 0.03, "B2GP-PLYP-D3(BJ)": 0.23}, {"member": "e⁻ + YCl3(NCMe) → YCl3⁻ + MeCN (L = NCMe, acetonitrile)", "ωB97M-V": -0.11, "PBE0-D3(BJ)": -0.21, "r²SCAN-D4": -0.24, "B2GP-PLYP-D3(BJ)": -0.11, "CCSD(T)": -0.18}, {"member": "e⁻ + YCl3(OH2) → YCl3⁻ + H2O (L = OH2, aqua)", "ωB97M-V": -0.27, "PBE0-D3(BJ)": -0.4, "r²SCAN-D4": -0.42, "B2GP-PLYP-D3(BJ)": -0.31, "CCSD(T)": -0.35}, {"member": "e⁻ + YCl3(OMe2) → YCl3⁻ + Me2O (L = OMe2, dimethyl ether)", "ωB97M-V": -0.02, "PBE0-D3(BJ)": -0.17, "r²SCAN-D4": -0.2, "B2GP-PLYP-D3(BJ)": 0.0, "CCSD(T)": -0.06}, {"member": "e⁻ + YCl3(thf) → YCl3⁻ + THF (L = thf, tetrahydrofuran)", "ωB97M-V": 0.15, "PBE0-D3(BJ)": 0.0, "r²SCAN-D4": -0.03, "B2GP-PLYP-D3(BJ)": 0.18}, {"member": "e⁻ + YCl3(SMe2) → YCl3⁻ + Me2S (L = SMe2, dimethyl sulfide)", "ωB97M-V": -0.19, "PBE0-D3(BJ)": -0.24, "r²SCAN-D4": -0.31, "B2GP-PLYP-D3(BJ)": -0.13, "CCSD(T)": -0.27}], "agreement": {"margin": 0.05, "all methods": {"on_each_member's_sign": {"agree": 9, "disagree": 1, "too_close_to_tell": 4}, "on_each_pair's_order": {"agree": 80, "disagree": 0, "too_close_to_tell": 11}}, "PBE0-D3(BJ) against ωB97M-V": {"on_each_member's_sign": {"agree": 10, "disagree": 0, "too_close_to_tell": 4}, "on_each_pair's_order": {"agree": 80, "disagree": 0, "too_close_to_tell": 11}, "mean_difference": -0.0857, "mean_absolute_difference_as_percent_of_the_mean_size": 28.4, "mean_absolute_difference_in_changes_between_members_as_percent_of_their_mean_size": 12.1}, "r²SCAN-D4 against ωB97M-V": {"on_each_member's_sign": {"agree": 9, "disagree": 0, "too_close_to_tell": 5}, "on_each_pair's_order": {"agree": 83, "disagree": 0, "too_close_to_tell": 8}, "mean_difference": -0.139, "mean_absolute_difference_as_percent_of_the_mean_size": 44.7, "mean_absolute_difference_in_changes_between_members_as_percent_of_their_mean_size": 8.0}, "B2GP-PLYP-D3(BJ) against ωB97M-V": {"on_each_member's_sign": {"agree": 11, "disagree": 0, "too_close_to_tell": 3}, "on_each_pair's_order": {"agree": 83, "disagree": 0, "too_close_to_tell": 8}, "mean_difference": 0.0329, "mean_absolute_difference_as_percent_of_the_mean_size": 14.7, "mean_absolute_difference_in_changes_between_members_as_percent_of_their_mean_size": 12.4}, "CCSD(T) against ωB97M-V": {"on_each_member's_sign": {"agree": 8, "disagree": 0, "too_close_to_tell": 2}, "on_each_pair's_order": {"agree": 43, "disagree": 0, "too_close_to_tell": 2}, "mean_difference": -0.068, "mean_absolute_difference_as_percent_of_the_mean_size": 18.2, "mean_absolute_difference_in_changes_between_members_as_percent_of_their_mean_size": 5.7}}}]}